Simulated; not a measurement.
{"formula": "Dy2Si2O7", "space_group": "P-1", "property": "orbital make-up of the electronic states", "method": {"name": "r²SCAN, with Löwdin's projections of the states", "program": "our DFT code", "known_error": "In our tests on 61 crystals, our DFT code and VASP agreed within 0.05 eV on a centre and 1 point on a share nine times in ten, but another choice of orbitals often changes a share by 10 to 60% of itself, and typically moves a centre by 0.1 eV, or by 0.3 for an early metal's d and 0.7 for a metal's p."}, "notes": ["Our DFT code projects the states on free atoms' orbitals, made orthogonal by Löwdin's method, and our own script averages over energy, so counts and shares are approximate.", "A shell's centre is the mean energy of the middle 80% of its filled states, over all its element's atoms, and its marks are the means around their 10% and 90% points. Its count includes its share of the bonds, so a formally empty shell has one too.", "What a shell has below the lowest energy that is counted, as in the 2s bands of N, O and F, is left out, so its count can be short.", "Energies are from the valence-band top, and states are counted down to −12 eV. A shell may have gaps between its marks, so its centre is a mean and needn't be a level. Weight in a distant band can pull a mark far out, and the centre too.", "The shares of the highest filled and the lowest empty state are means over any states that are degenerate with them. Those within 0.3 eV can differ, since a flatter band nearby can outweigh that state.", "The d shell of Dy is wide enough to take in part of the neighbours' states, so its weight in the filled states can be too high.", "The remaining notes are on the crystal's structure and ground state.", "Dy is calculated as trivalent, with its 4f electrons held in the core, so their moment and levels are left out. Its PAW file is pslibrary's, regenerated with an added f projector that was set by agreement with VASP.", "The gap in r²SCAN is usually too narrow, but the 4f levels that are left out, above all Pr's and Tb's, can really lie inside a wide gap, and make the real one narrower still."], "caution": "Some of these results are doubtful; see the notes after them.", "structure": {"cell": {"a": 6.6, "b": 6.626, "c": 12.009, "alpha": 94.34, "beta": 89.02, "gamma": 88.16}, "sites": [["Dy", "2i", 0.0503, 0.1735, 0.3846], ["Dy", "2i", 0.1167, 0.4097, 0.1415], ["Dy", "2i", 0.325, 0.6731, 0.3908], ["Dy", "2i", 0.3706, 0.2808, 0.8672], ["Si", "2i", 0.1434, 0.8742, 0.1191], ["Si", "2i", 0.1557, 0.3505, 0.6157], ["Si", "2i", 0.3773, 0.7746, 0.9048], ["Si", "2i", 0.4886, 0.8341, 0.6747], ["O", "2i", -0.0012, 0.8347, 0.4181], ["O", "2i", 0.0018, 0.5123, 0.6856], ["O", "2i", 0.0379, 0.2715, 0.9254], ["O", "2i", 0.0731, 0.0831, 0.1878], ["O", "2i", 0.2271, 0.5952, 0.8762], ["O", "2i", 0.2303, 0.4153, 0.4954], ["O", "2i", 0.2868, 0.7188, 0.1869], ["O", "2i", 0.2872, 0.9259, 0.0105], ["O", "2i", 0.3007, 0.7922, 0.5937], ["O", "2i", 0.3501, 0.2896, 0.6857], ["O", "2i", 0.3548, 0.0115, 0.3744], ["O", "2i", 0.3798, 0.3614, 0.2883], ["O", "2i", 0.4012, 0.9314, 0.8049], ["O", "2i", 0.4148, 0.3284, 0.0536]], "relaxed_in": "r²SCAN", "starting_structure": "a measured one from the Crystallography Open Database"}, "values": {"filled_shells": {"Dy 5d": {"electrons_per_atom": 1.1, "centre_eV": -3.2, "lower_mark_eV": -5.4, "upper_mark_eV": -1.3}, "Si 3p": {"electrons_per_atom": 0.9, "centre_eV": -4.32, "lower_mark_eV": -6.2, "upper_mark_eV": -2.3}, "O 2p": {"electrons_per_atom": 5.0, "centre_eV": -2.68, "lower_mark_eV": -5.4, "upper_mark_eV": -0.8}}, "shares_within_0.3_eV_of_the_valence_band_top_percent": {"O 2p": 95, "Dy 5d": 3, "the rest": 2}, "shares_within_0.3_eV_of_the_conduction_band_bottom_percent": {"Dy 5d": 32, "O 2p": 6, "Si 3p": 2, "the rest": 61}, "shares_of_the_highest_filled_state_percent": {"O 2p": 97, "Dy 5d": 1, "the rest": 2}, "shares_of_the_lowest_empty_state_percent": {"Dy 5d": 21, "O 2p": 4, "Si 3p": 1, "the rest": 74}}, "ground_state": {"method": "r²SCAN", "program": "our DFT code", "energy_above_hull_meV_per_atom": 0, "magnetic_order_without_4f_moments": "none"}, "notes_on_the_results": {"notes": ["The rest of the states lies in shells that aren't named, such as most elements' outer s, or in no orbital, as between the atoms. At the conduction-band bottom it is so large that the named shells are a poor description. Most metals' empty p shells aren't projected on, so their neighbours' counts and shares take in part of that weight."]}, "run_times": {"this_property": ["Our DFT code, r²SCAN single point with density of states (44 atoms, 48 k-points, 405-point k-mesh for the density of states): 3.6 min on 16 vCPUs (AMD EPYC)."]}}